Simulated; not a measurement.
{"material": "amorphous SiO₂/largely crystalline HfO₂ with an oxide layer of 50% Dy and 50% Gd", "family": "dipole layers between amorphous silica and largely crystalline hafnia", "design": {"dopant": "Dy", "codopant": "Gd", "share": 50}, "added_cations_1e14_per_cm2": {"Dy": 3.63, "Gd": 3.63}, "method": "Learned potentials made this structure. NEP89 quenched the two films, and PET-MAD relaxed them, and then, with every mass set to 25 u, melted the middle of the stack at 5000 K, held it at 3200 K for 4.5 ps, cooled it to 1400 K in 9 ps and then to 100 K, and relaxed it. r²SCAN in VASP at 420 eV (PAW, Γ point, dipole correction) then relaxed it for up to 12 steps, towards 0.12 eV/Å. Atoms tagged 0 stayed where the potentials put them, and those tagged 2 moved as one body. A threshold shift is the vacuum step of a blank, which is the same stack with a layer of HfO₂, less this stack's. The learned potential is poor for open 4f shells, so it melted Y in place of Dy, and only the DFT relaxation tells the two apart. There Dy is trivalent, with its 4f electrons held in the core, so their levels are left out of the gap. The learned potential is poor for open 4f shells, so it melted Y in place of Gd, and only the DFT relaxation tells the two apart. There Gd is trivalent, with its 4f electrons held in the core, so their levels are left out of the gap. Our DFT code has no PAW file of Eu, Gd or Yb with 4f in the core, so VASP calculated these cells. The undoped ones are our DFT code's.", "check_against_measurements": "This method missed its check: for six elements, differences between mean shifts were 0.32 V off, where 0.25 was allowed and predicting no change gives 0.44. That supports a large change's direction, and not its size. The other quantities are unchecked. Measured with Dy alone, in other stacks: about −0.25 V from a 1 nm cap, of which an unknown share reached the interface (Van Elshocht et al., Journal of Vacuum Science and Technology B 27, 209, 2009). Measured with Gd alone, in other stacks: about −0.35 V from a cap of unknown dose, though +0.11 V without the gate's silicon overlayer (Caraveo-Frescas et al., Applied Physics Letters, 2012).", "limits": "There is no silicon channel, gate metal or fixed charge, and the layer was put at the interface by hand. The potentials have no explicit long-range electrostatics. PET-MAD's energies favour large dipoles more than r²SCAN's do, so it probably exaggerates differences between layers. The slab's free faces can set its gap. The melt's height is fixed by an assumed volume for each oxide, which the added thickness mostly repeats.", "note": "This is one small glass. Its step scatters from glass to glass by 0.6 to 1.2 V, depending on the layer, so only the mean of many is a prediction. A state's shares are of its weight inside VASP's PAW spheres, and another division would give other shares.", "caution": "Some of these results are doubtful; see the notes after them.", "zero_of_the_shifts": "The blank only adds HfO₂ to HfO₂, which should shift nothing, yet its vacuum step lies 0.26 ± 0.05 V from that of the stack with no layer, for an unknown cause. So the zero of these shifts is unsure by about that much, and those from the blank were mostly more negative than the measured ones.", "threshold_shift_of_all_cells_V": {"mean": -0.397, "standard_error": 0.07, "cells": 128, "mean_from_the_stack_with_no_layer": -0.133}, "r2SCAN": {"vacuum_step_hafnia_less_silica_eV": -1.34, "slab_gap_eV": 4.289, "highest_filled_state_shares": {"O": 0.91, "Si": 0.0, "Hf": 0.05, "Gd": 0.0, "Dy": 0.04}, "lowest_empty_state_shares": {"O": 0.15, "Si": 0.0, "Hf": 0.85, "Gd": 0.0, "Dy": 0.0}, "threshold_shift_V": -0.231, "largest_force_left_eV_per_angstrom": 0.082, "dopants": {"Dy": {"effective_coordination_number": 4.8, "oxygen_bond_angstrom": 2.229, "share_of_its_oxygens_on_Si": 0.4, "share_of_its_oxygens_on_Hf": 0.53}, "Gd": {"effective_coordination_number": 5.0, "oxygen_bond_angstrom": 2.288, "share_of_its_oxygens_on_Si": 0.47, "share_of_its_oxygens_on_Hf": 0.47}}, "Si_O_Si_bridges": 43, "oxygens_on_one_Si": 10, "O_O_bonds": 0}, "structure_from_the_learned_potentials": {"cell_angstrom": [10.5, 10.5, 29.0], "elements": "O Si Si O O Si Si O O Si O O O O O O Si Si O O O O O Si O O O O O Si O O Si Si Si O O O O O Si O Si O O Si O Si O O O O O O Si Si Si O Si O Si O O O O O Si Si Si O O O O O O O Hf O O Hf Hf O Hf O Hf O O Hf O O O Hf O O Hf O Hf O O Hf O O O O Hf O O O Hf Hf O O O Hf O Hf O Hf O O O Hf O Hf O Hf O O O Hf O O Hf O O Hf O Hf O O O Hf O O O O O Gd Gd Dy O Gd O O Gd Dy Dy O O O O Dy O O", "tags": "01110110100100100000110011110000010110001101001101000110001101001101100012212112121121211212222111121122221221122221211121122112121112212211212211111111111111111111", "positions_angstrom": [[3.617, 1.126, 7.235], [9.305, 10.453, 13.417], [0.181, 2.755, 12.982], [9.948, 4.198, 12.774], [2.63, 7.328, 5.409], [6.505, 4.906, 10.787], [1.508, 1.223, 10.621], [6.095, 4.151, 5.646], [9.469, 1.614, 13.19], [1.507, 3.139, 6.031], [9.418, 0.23, 5.862], [1.942, 8.148, 9.915], [2.141, 4.634, 5.792], [0.182, 6.115, 5.854], [6.123, 3.435, 10.096], [10.441, 2.784, 5.699], [6.279, 2.517, 5.836], [1.749, 6.162, 6.185], [7.219, 9.412, 6.714], [8.988, 1.961, 7.785], [2.059, 10.346, 11.246], [8.126, 0.438, 10.134], [2.459, 2.173, 5.135], [8.832, 9.543, 6.815], [6.064, 4.555, 12.295], [4.288, 8.63, 10.776], [8.502, 8.053, 10.214], [1.58, 5.621, 13.253], [9.32, 8.074, 6.419], [2.61, 7.685, 8.504], [4.846, 8.746, 6.175], [6.202, 2.205, 7.435], [6.778, 5.261, 6.636], [8.114, 9.469, 10.955], [9.443, 6.507, 6.79], [0.156, 1.178, 9.74], [0.933, 2.72, 14.396], [1.699, 2.822, 7.626], [9.465, 6.393, 8.422], [7.808, 2.2, 5.384], [0.052, 5.776, 12.719], [5.705, 6.308, 10.55], [3.26, 8.761, 5.952], [10.282, 6.296, 11.17], [5.09, 1.649, 5.119], [9.194, 1.832, 6.16], [2.758, 1.744, 9.74], [2.696, 8.838, 11.204], [9.324, 9.931, 8.314], [8.035, 5.352, 10.472], [3.969, 6.852, 8.818], [2.619, 8.9, 7.43], [6.53, 4.688, 8.136], [9.366, 9.687, 12.015], [5.812, 3.961, 13.757], [3.077, 2.262, 8.262], [6.088, 8.315, 7.081], [6.265, 6.781, 6.591], [9.093, 6.54, 10.044], [1.178, 2.287, 11.807], [3.602, 1.123, 5.604], [4.552, 4.604, 14.582], [8.343, 5.433, 6.291], [1.749, 6.509, 7.792], [6.754, 9.306, 11.759], [9.998, 6.896, 13.819], [5.746, 3.326, 8.513], [9.249, 0.864, 9.013], [5.059, 7.559, 9.796], [5.972, 8.356, 8.714], [3.092, 10.142, 5.102], [4.138, 3.494, 8.362], [2.09, 7.997, 18.258], [0.342, 7.91, 21.875], [0.391, 9.661, 23.83], [4.493, 7.387, 17.219], [1.757, 9.659, 22.355], [2.7, 2.523, 16.239], [4.413, 9.406, 19.247], [7.006, 2.652, 22.373], [0.769, 7.983, 19.755], [5.594, 0.907, 21.885], [7.847, 2.554, 18.129], [6.645, 4.608, 18.081], [9.597, 4.403, 23.465], [9.239, 2.121, 16.542], [8.449, 9.657, 23.895], [0.336, 4.583, 19.722], [9.079, 4.088, 18.903], [8.117, 4.402, 22.087], [5.752, 2.327, 13.89], [7.005, 6.153, 22.373], [3.192, 9.657, 23.889], [8.451, 6.157, 23.895], [1.756, 2.658, 22.352], [6.728, 9.685, 20.314], [5.562, 7.85, 19.777], [9.789, 9.352, 19.604], [4.803, 10.018, 15.625], [7.009, 9.654, 22.369], [1.663, 9.753, 20.306], [1.527, 4.457, 18.135], [5.635, 2.653, 23.846], [5.59, 4.402, 21.887], [1.755, 6.159, 22.355], [2.872, 7.91, 22.071], [9.894, 6.497, 19.282], [8.12, 7.904, 22.082], [9.596, 7.905, 23.465], [5.334, 4.355, 19.648], [6.834, 6.036, 20.266], [5.591, 7.898, 21.886], [8.45, 2.652, 23.898], [9.598, 0.906, 23.464], [5.636, 6.151, 23.846], [3.649, 9.31, 17.232], [0.34, 4.408, 21.874], [5.309, 0.825, 19.656], [9.006, 1.18, 19.128], [4.324, 6.22, 19.651], [0.393, 2.658, 23.831], [2.714, 2.665, 18.334], [6.683, 2.665, 20.027], [4.339, 4.406, 23.467], [5.635, 9.655, 23.836], [2.927, 6.138, 18.016], [7.126, 7.895, 18.502], [2.874, 0.907, 22.069], [1.263, 1.147, 18.085], [4.339, 7.906, 23.467], [1.68, 6.127, 20.222], [2.264, 6.278, 16.021], [0.32, 0.738, 19.78], [2.87, 4.411, 22.071], [0.392, 6.157, 23.832], [8.108, 9.759, 18.566], [0.345, 0.912, 21.873], [4.34, 0.905, 23.466], [6.685, 0.692, 18.219], [1.286, 2.692, 20.14], [8.122, 0.905, 22.078], [8.092, 6.002, 18.574], [3.193, 2.658, 23.882], [3.193, 6.16, 23.886], [2.097, 9.582, 15.999], [4.13, 2.62, 19.847], [6.54, 7.632, 14.707], [1.536, 7.918, 14.501], [0.716, 0.987, 15.997], [6.016, 5.909, 16.035], [7.862, 10.357, 14.19], [8.601, 7.985, 15.288], [2.614, 8.339, 12.726], [10.446, 9.865, 14.401], [2.378, 4.424, 14.951], [7.936, 2.402, 14.873], [4.748, 1.676, 15.918], [3.994, 0.947, 17.923], [8.138, 6.324, 16.608], [7.11, 4.446, 14.626], [6.594, 2.508, 16.529], [5.872, 9.348, 13.705], [4.054, 4.33, 17.904], [8.943, 9.381, 16.862]]}, "structure_after_r2SCAN": {"cell_angstrom": [10.5, 10.5, 29.0], "elements": "O Si Si O O Si Si O O Si O O O O O O Si Si O O O O O Si O O O O O Si O O Si Si Si O O O O O Si O Si O O Si O Si O O O O O O Si Si Si O Si O Si O O O O O Si Si Si O O O O O O O Hf O O Hf Hf O Hf O Hf O O Hf O O O Hf O O Hf O Hf O O Hf O O O O Hf O O O Hf Hf O O O Hf O Hf O Hf O O O Hf O Hf O Hf O O O Hf O O Hf O O Hf O Hf O O O Hf O O O O O Gd Gd Dy O Gd O O Gd Dy Dy O O O O Dy O O", "tags": "01110110100100100000110011110000010110001101001101000110001101001101100012212112121121211212222111121122221221122221211121122112121112212211212211111111111111111111", "positions_angstrom": [[3.617, 1.126, 7.235], [9.448, 10.433, 13.342], [0.316, 2.756, 12.963], [10.027, 4.179, 12.806], [2.63, 7.328, 5.409], [6.54, 4.91, 10.744], [1.543, 1.214, 10.601], [6.095, 4.151, 5.646], [9.621, 1.59, 13.14], [1.507, 3.139, 6.031], [9.418, 0.23, 5.862], [1.954, 8.159, 9.917], [2.141, 4.634, 5.792], [0.182, 6.115, 5.854], [6.151, 3.425, 10.084], [10.441, 2.784, 5.699], [6.279, 2.517, 5.836], [1.749, 6.162, 6.185], [7.219, 9.412, 6.714], [8.988, 1.961, 7.785], [2.083, 10.35, 11.261], [8.138, 0.447, 10.125], [2.459, 2.173, 5.135], [8.832, 9.543, 6.815], [6.098, 4.584, 12.249], [4.317, 8.663, 10.725], [8.549, 8.035, 10.198], [1.682, 5.577, 13.223], [9.32, 8.074, 6.419], [2.61, 7.685, 8.504], [4.846, 8.746, 6.175], [6.202, 2.205, 7.435], [6.778, 5.261, 6.636], [8.166, 9.461, 10.916], [9.443, 6.507, 6.79], [0.185, 1.156, 9.73], [1.1, 2.691, 14.356], [1.699, 2.822, 7.626], [9.465, 6.393, 8.422], [7.808, 2.2, 5.384], [0.15, 5.753, 12.703], [5.736, 6.308, 10.516], [3.26, 8.761, 5.952], [10.331, 6.251, 11.156], [5.09, 1.649, 5.119], [9.194, 1.832, 6.16], [2.8, 1.699, 9.72], [2.74, 8.855, 11.184], [9.324, 9.931, 8.314], [8.075, 5.335, 10.45], [3.969, 6.852, 8.818], [2.619, 8.9, 7.43], [6.53, 4.688, 8.136], [9.452, 9.69, 11.93], [5.975, 3.98, 13.708], [3.077, 2.262, 8.262], [6.088, 8.315, 7.081], [6.265, 6.781, 6.591], [9.136, 6.523, 10.041], [1.267, 2.335, 11.741], [3.602, 1.123, 5.604], [4.753, 4.599, 14.595], [8.343, 5.433, 6.291], [1.749, 6.509, 7.792], [6.816, 9.276, 11.727], [10.124, 6.892, 13.78], [5.746, 3.326, 8.513], [9.265, 0.869, 9.012], [5.069, 7.556, 9.785], [5.972, 8.356, 8.714], [3.092, 10.142, 5.102], [4.138, 3.494, 8.362], [2.41, 8.041, 18.162], [0.694, 7.954, 21.705], [0.742, 9.705, 23.66], [4.827, 7.443, 17.261], [2.108, 9.703, 22.185], [3.0, 2.514, 16.154], [4.746, 9.445, 19.172], [7.357, 2.696, 22.204], [1.068, 8.028, 19.619], [5.946, 0.951, 21.715], [8.144, 2.607, 18.015], [6.96, 4.65, 17.999], [9.949, 4.447, 23.296], [9.455, 2.19, 16.444], [8.801, 9.701, 23.725], [0.663, 4.615, 19.56], [9.403, 4.13, 18.776], [8.468, 4.446, 21.917], [5.983, 2.346, 13.833], [7.357, 6.197, 22.203], [3.544, 9.701, 23.719], [8.803, 6.2, 23.725], [2.108, 2.702, 22.182], [7.074, 9.717, 20.154], [5.908, 7.874, 19.588], [10.108, 9.395, 19.466], [5.025, 10.024, 15.581], [7.36, 9.698, 22.199], [1.972, 9.794, 20.154], [1.839, 4.468, 17.977], [5.987, 2.696, 23.676], [5.942, 4.446, 21.717], [2.107, 6.203, 22.185], [3.223, 7.953, 21.901], [10.244, 6.522, 19.12], [8.472, 7.948, 21.912], [9.947, 7.949, 23.295], [5.652, 4.375, 19.538], [7.198, 6.12, 20.122], [5.943, 7.942, 21.716], [8.802, 2.696, 23.729], [9.949, 0.95, 23.294], [5.988, 6.195, 23.676], [3.9, 9.34, 17.19], [0.692, 4.452, 21.704], [5.637, 0.844, 19.525], [9.311, 1.221, 19.005], [4.679, 6.231, 19.587], [0.744, 2.702, 23.661], [3.02, 2.675, 18.224], [7.021, 2.703, 19.912], [4.69, 4.45, 23.297], [5.987, 9.699, 23.666], [3.244, 6.167, 17.994], [7.498, 7.946, 18.333], [3.226, 0.951, 21.899], [1.563, 1.177, 17.978], [4.69, 7.949, 23.297], [2.023, 6.158, 20.04], [2.59, 6.337, 16.001], [0.62, 0.768, 19.649], [3.222, 4.455, 21.901], [0.743, 6.2, 23.662], [8.435, 9.828, 18.438], [0.696, 0.956, 21.703], [4.692, 0.949, 23.296], [6.989, 0.732, 18.072], [1.628, 2.734, 19.995], [8.474, 0.949, 21.909], [8.432, 6.026, 18.451], [3.545, 2.702, 23.712], [3.545, 6.204, 23.716], [2.342, 9.587, 15.943], [4.472, 2.645, 19.708], [6.699, 7.62, 14.712], [1.708, 7.91, 14.5], [0.889, 0.915, 15.914], [6.256, 5.864, 16.01], [8.018, 10.309, 14.14], [8.794, 8.027, 15.228], [2.73, 8.333, 12.696], [10.624, 9.83, 14.273], [2.561, 4.423, 14.963], [8.159, 2.508, 14.774], [5.018, 1.681, 15.833], [4.277, 0.95, 17.845], [8.425, 6.288, 16.496], [7.309, 4.504, 14.504], [6.838, 2.602, 16.449], [6.027, 9.313, 13.698], [4.364, 4.38, 17.812], [9.341, 9.515, 16.748]]}, "notes_on_the_results": {"known_limit": "Where our DFT code holds a lanthanide's 4f shell in the core, it uses pslibrary's PAW files with an added f projector. That projector was set by agreement with VASP, so a repeat in VASP isn't wholly independent. "}, "run_times": ["melt and quench of 2 cells with the learned potential PET-MAD, 64 runs (164 atoms): 2,118 to 5,476 s each on 4 vCPUs (AMD EPYC, Intel Xeon).", "r²SCAN relaxation in VASP, 128 runs (164 atoms): 1,031 to 5,583 s each on 16 vCPUs (AMD EPYC, Intel Xeon).", "HSE06 single point in VASP, 4 runs (164 atoms): 1,487 to 2,239 s each on 16 vCPUs (AMD EPYC)."]}